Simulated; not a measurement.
{"material": "amorphous Hf₇₆Ti₁₃La₁₁ oxide", "family": "amorphous high-κ oxides", "design": {"base": "Hf", "second": "Ti", "second_percent": 13, "third": "La", "third_percent": 11, "fourth": null, "fourth_percent": 0, "nitrogen": 0}, "nominal_atomic_percent": {"Hf": 25.81, "La": 3.74, "O": 66.04, "Ti": 4.41}, "method": "One cell of this glass, which learned potentials quenched from the melt and DFT then relaxed. One cell's values scatter about the glass's. Springs kept the hot anions from pairing. So fast a quench leaves more disorder than a real glass has, and the composition may really crystallise or unmix. VASP then calculated the cells in r²SCAN+rVV10 at one k-point, without spin. A learned potential proposes how the ions follow a strain or a field, and directions in which it slides are pinned. That can leave one cell's modulus a fifth too high. The moduli are Voigt's averages, an upper bound. Neighbours are counted within 1.32 times the cation's usual distance to its three nearest anions, and their means are over the cations. The mean bond length averages each kind of bond's median. The formation energy is from the elements' crystals and molecules, with no correction. The electrons' responses are plain r²SCAN's. The spectrum is of independent electrons on a finer mesh, with the empty bands raised by HSE06's shift. Tauc's line is fitted where α is 30,000 to 200,000 per cm, and no gap is given where it ends well below the cells' lowest transitions. The index is at 633 nm, from ε∞ in a finite field, with that spectrum's dispersion.", "check_against_measurements": {"summary": "Against measurements on dense films and bulk glasses of oxides and oxynitrides, this method's mean error, and its root-mean-square error in a change, were: density 1% low and 5% (45 cases); Young's modulus 18% low and 21% (29 cases); index 1% high and 3% (34 cases); dielectric constant κ 3% low and 37% (76 cases); Tauc gap 13% low and 23% (31 cases, and 1 with no value). Over amorphous materials of all sorts, they were 1% high and 2% for 50 bond lengths, and 1% high and 13% for 53 coordination numbers. No formation energy or thermal conductivity was compared.", "properties": {"density": {"bar": "met", "least_change_taken_as_resolved": "12%"}, "Young's modulus": {"bar": "missed, with an error in a change of 21% (23% among films), against a bar of 11% and 64% for predicting no change", "least_change_taken_as_resolved": "26%"}, "refractive index": {"bar": "missed, with an error in a change of 4.1% among films, against a bar of 3.5% and 19% for predicting no change", "least_change_taken_as_resolved": "7%"}, "dielectric constant κ": {"bar": "missed, with an error in a change of 37% (45% among films), against a bar of 15% and 90% for predicting no change", "least_change_taken_as_resolved": "57%"}, "Tauc gap": {"bar": "missed, with an error in a change of 23%, against a bar of 9% and 39% for predicting no change", "least_change_taken_as_resolved": "26%"}, "mean bond length": {"bar": "missed, with an error in a change of 2.7% among films, against a bar of 2% and 22% for predicting no change", "least_change_taken_as_resolved": "4%"}, "mean coordination number": {"bar": "missed, with an error in a change of 13% (15% among films), against a bar of 10% and 69% for predicting no change", "least_change_taken_as_resolved": "17%"}}}, "atoms_in_the_cell": {"Hf": 26, "La": 4, "O": 66, "Ti": 4}, "density_g_per_cm3": 8.866, "youngs_modulus_gpa": 165.326, "mean_coordination": 6.794, "mean_bond_length_angstrom": 2.172, "formation_energy_ev_per_atom": -3.723, "static_dielectric_constant": 22.611, "refractive_index": 2.157, "tauc_gap_ev": 4.391, "bulk_modulus_gpa": 150.885, "shear_modulus_gpa": 62.748, "electronic_dielectric_constant": 4.504, "hse06_gap_between_levels_at_gamma_ev": 4.55, "failures": [], "structure_from_the_learned_potential": {"cubic_cell_side_angstrom": 10.673, "positions_angstrom": {"Hf": [[6.093, 1.461, 0.762], [7.32, 4.459, 0.998], [5.17, 3.584, 3.488], [6.338, 10.228, 8.301], [6.148, 6.752, 3.123], [3.691, 0.714, 2.97], [0.333, 4.262, 1.058], [4.791, 1.43, 6.003], [3.539, 4.74, 7.613], [2.509, 9.967, 7.316], [8.048, 7.862, 6.314], [0.837, 1.211, 1.54], [6.577, 9.074, 0.945], [5.95, 6.806, 9.003], [3.705, 4.249, 0.669], [2.228, 6.992, 9.986], [7.166, 9.906, 4.264], [2.031, 5.67, 3.735], [0.94, 7.185, 6.771], [7.183, 4.581, 5.958], [6.46, 3.074, 8.789], [1.724, 2.279, 5.408], [1.505, 2.464, 9.096], [4.31, 7.189, 5.631], [3.619, 10.122, 10.233], [9.255, 8.586, 9.395]], "La": [[0.644, 9.709, 4.412], [9.069, 1.562, 6.56], [9.591, 7.249, 1.979], [9.362, 5.266, 8.781]], "O": [[1.076, 4.047, 4.677], [8.438, 6.148, 5.106], [1.898, 2.897, 0.838], [9.023, 10.611, 8.478], [0.114, 1.071, 5.24], [8.171, 1.021, 4.426], [6.125, 2.892, 5.21], [5.496, 4.22, 7.52], [4.637, 6.663, 7.509], [10.004, 2.681, 1.978], [4.195, 5.961, 9.989], [1.974, 6.097, 8.17], [2.008, 5.521, 0.737], [1.772, 1.319, 3.331], [7.255, 9.907, 6.339], [5.338, 0.254, 4.332], [8.986, 8.893, 4.763], [3.013, 5.57, 5.706], [7.012, 5.206, 9.738], [8.874, 3.65, 5.143], [9.24, 5.121, 0.547], [5.589, 3.374, 10.631], [3.135, 3.658, 9.33], [0.111, 7.378, 10.057], [4.985, 10.406, 1.356], [0.082, 5.351, 2.814], [4.552, 2.28, 1.892], [7.854, 2.316, 10.351], [2.794, 0.5, 5.719], [0.345, 4.051, 9.67], [6.431, 1.49, 7.501], [0.715, 2.434, 7.294], [3.8, 2.34, 4.352], [5.179, 7.765, 1.685], [7.36, 8.384, 8.307], [3.328, 2.862, 6.773], [10.53, 5.282, 6.725], [7.397, 0.287, 2.072], [7.961, 7.748, 0.056], [0.06, 1.468, 10.229], [3.062, 9.531, 3.449], [0.674, 9.296, 6.815], [2.745, 8.253, 6.056], [4.62, 10.26, 7.262], [5.729, 5.326, 4.619], [2.919, 8.422, 0.575], [5.363, 8.778, 9.756], [7.103, 2.868, 2.318], [8.089, 3.573, 7.679], [1.569, 7.489, 2.645], [5.084, 0.927, 9.694], [0.553, 6.857, 4.883], [2.742, 8.687, 8.865], [3.277, 4.402, 2.79], [7.184, 6.191, 7.277], [7.233, 10.506, 10.26], [2.534, 0.27, 1.08], [10.048, 0.202, 2.588], [5.48, 5.023, 1.871], [9.68, 7.566, 7.58], [7.769, 5.844, 2.418], [9.73, 9.857, 0.211], [3.885, 6.862, 3.633], [2.42, 0.588, 8.929], [7.416, 8.446, 2.709], [6.145, 7.979, 4.936]], "Ti": [[3.241, 8.144, 2.363], [8.671, 1.487, 2.787], [10.066, 5.043, 5.011], [9.055, 0.698, 10.112]]}}, "structure_relaxed_by_dft": {"cubic_cell_side_angstrom": 10.647, "positions_angstrom": {"Hf": [[6.092, 1.471, 0.779], [7.311, 4.458, 1.002], [5.145, 3.583, 3.491], [6.327, 10.203, 8.268], [6.111, 6.73, 3.107], [3.693, 0.708, 2.969], [0.344, 4.265, 1.046], [4.776, 1.427, 6.0], [3.537, 4.751, 7.601], [2.495, 9.932, 7.304], [8.024, 7.837, 6.288], [0.849, 1.209, 1.551], [6.551, 9.05, 0.921], [5.949, 6.779, 8.984], [3.701, 4.232, 0.677], [2.225, 6.995, 9.96], [7.152, 9.886, 4.239], [2.024, 5.654, 3.736], [0.926, 7.145, 6.75], [7.152, 4.559, 5.956], [6.418, 3.046, 8.782], [1.717, 2.263, 5.385], [1.518, 2.446, 9.071], [4.296, 7.188, 5.609], [3.633, 10.115, 10.206], [9.223, 8.561, 9.359]], "La": [[0.666, 9.652, 4.408], [9.04, 1.54, 6.552], [9.551, 7.254, 1.994], [9.335, 5.25, 8.756]], "O": [[1.079, 4.038, 4.674], [8.396, 6.125, 5.086], [1.902, 2.892, 0.833], [9.001, 10.569, 8.47], [0.108, 1.055, 5.216], [8.14, 1.019, 4.428], [6.104, 2.884, 5.2], [5.49, 4.218, 7.505], [4.643, 6.664, 7.474], [9.984, 2.679, 1.951], [4.193, 5.956, 9.937], [1.966, 6.081, 8.155], [2.015, 5.523, 0.738], [1.772, 1.315, 3.332], [7.261, 9.881, 6.315], [5.329, 0.251, 4.315], [8.969, 8.844, 4.714], [2.999, 5.565, 5.696], [6.993, 5.181, 9.721], [8.837, 3.634, 5.103], [9.223, 5.119, 0.552], [5.576, 3.38, 10.627], [3.137, 3.653, 9.312], [0.122, 7.364, 10.026], [4.987, 10.4, 1.344], [0.073, 5.325, 2.822], [4.543, 2.278, 1.902], [7.839, 2.315, 10.328], [2.788, 0.491, 5.705], [0.342, 4.014, 9.649], [6.415, 1.478, 7.461], [0.72, 2.414, 7.274], [3.783, 2.336, 4.349], [5.142, 7.748, 1.664], [7.34, 8.365, 8.28], [3.332, 2.854, 6.767], [10.492, 5.259, 6.687], [7.404, 0.297, 2.06], [7.913, 7.709, 0.036], [0.081, 1.428, 10.201], [3.059, 9.493, 3.43], [0.657, 9.262, 6.825], [2.715, 8.236, 6.036], [4.612, 10.214, 7.231], [5.698, 5.322, 4.623], [2.882, 8.438, 0.574], [5.352, 8.775, 9.735], [7.083, 2.868, 2.32], [8.061, 3.542, 7.659], [1.526, 7.485, 2.63], [5.099, 0.981, 9.651], [0.541, 6.85, 4.859], [2.787, 8.662, 8.842], [3.252, 4.385, 2.786], [7.19, 6.166, 7.28], [7.211, 10.491, 10.23], [2.55, 0.29, 1.082], [10.022, 0.207, 2.587], [5.457, 5.019, 1.877], [9.65, 7.533, 7.557], [7.747, 5.829, 2.43], [9.683, 9.803, 0.237], [3.863, 6.843, 3.62], [2.44, 0.587, 8.912], [7.367, 8.429, 2.692], [6.133, 7.961, 4.928]], "Ti": [[3.212, 8.11, 2.34], [8.66, 1.504, 2.798], [10.02, 5.029, 4.958], [9.04, 0.685, 10.106]]}}, "run_times": ["melt and quench on the learned potential PET-MAD-S 1.6 (with VASP's single points, to correct its pressure), 6 runs (98 to 103 atoms): 4,919 to 9,970 s each on 4 vCPUs (AMD EPYC, Intel Xeon).", "r²SCAN+rVV10 relaxation in VASP, 6 runs (98 to 103 atoms): 814 to 2,380 s each on 16 vCPUs (AMD EPYC).", "r²SCAN response to a field in VASP, 4 runs (100 to 103 atoms): 2,932 to 3,840 s each on 16 vCPUs (AMD EPYC).", "r²SCAN+rVV10 force constants in VASP, 4 runs (100 to 103 atoms): 713 to 1,452 s each on 16 vCPUs (AMD EPYC, Intel Xeon).", "r²SCAN+rVV10 elastic constants in VASP, 6 runs (98 to 103 atoms): 1,096 to 3,545 s each on 16 vCPUs (AMD EPYC).", "HSE06 levels in VASP, 4 runs (100 to 103 atoms): 343 to 579 s each on 16 vCPUs (AMD EPYC).", "r²SCAN optical spectrum in VASP, 4 runs (100 to 103 atoms): 1,116 to 1,458 s each on 16 vCPUs (AMD EPYC)."]}